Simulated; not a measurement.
{"formula": "Y2Ni3AuSn4", "space_group": "P-4m2", "property": "Mössbauer parameters", "of": {"nucleus": "119Sn"}, "method": {"name": "r²SCAN", "program": "dft", "known_error": "In our tests its isomer shifts missed 27 measured ones by 0.12 mm/s on average, and its splittings were typically a quarter off, and too large for tin(II)."}, "notes": ["The parameters are for atoms at rest. Velocities are for the γ ray of 23.87 keV. The splitting has the sign of eQVzz, for the excited level's tabulated quadrupole moment Q of −132 mb (Stone, IAEA, INDC(NDS)-0833, 2021). A site's number counts its element's sites in the structure's order.", "The isomer shift is against CaSnO₃ or SnO₂, from the density at the nucleus by a straight line that is fitted to the measured shifts of 27 sites. How well it ranks similar crystals hasn't been tested.", "Spin–orbit coupling is left out, which can move the gradients at and beside Au and Sn. In our tests it moved some heavy elements' by next to nothing, and Bi's in Bi₂Se₃ by over half."], "values": {"sites": {"Sn1": {"isomer_shift_mm_per_s": 1.61, "quadrupole_splitting_mm_per_s": 0.77, "Vzz_1e21_V_per_m2": -9.32, "asymmetry": 0, "Vzz_axis": "along c"}, "Sn2": {"isomer_shift_mm_per_s": 1.61, "quadrupole_splitting_mm_per_s": 0.81, "Vzz_1e21_V_per_m2": -9.75, "asymmetry": 0, "Vzz_axis": "along c"}, "Sn3": {"isomer_shift_mm_per_s": 1.62, "quadrupole_splitting_mm_per_s": -0.29, "Vzz_1e21_V_per_m2": 3.46, "asymmetry": 0.13, "Vzz_axis": "at right angles to c"}}, "mean_isomer_shift_mm_per_s": 1.62}, "structure": {"cell": {"a": 4.384, "c": 10.398}, "sites": [["Y", "2g", 0, 0.5, 0.2486], ["Ni", "1a", 0, 0, 0], ["Ni", "2g", 0, 0.5, 0.622], ["Au", "1b", 0.5, 0.5, 0], ["Sn", "1c", 0.5, 0.5, 0.5], ["Sn", "1d", 0, 0, 0.5], ["Sn", "2g", 0, 0.5, 0.8562]], "relaxed_in": "r²SCAN", "starting_structure": "a guess, made by putting other elements into a known structure and scaling its cell"}, "ground_state": {"method": "r²SCAN", "program": "dft", "energy_above_hull_meV_per_atom": 94, "magnetic_order": "none"}, "notes_on_the_results": {"notes": ["By Löwdin's projections, Sn1's valence shell holds 1.37 s and 3.00 p electrons, of which the p orbital along the axis of Vzz holds 1.14 electrons, and the two across it 0.93 each on average; Sn2's valence shell holds 1.37 s and 3.00 p electrons, of which the p orbital along the axis of Vzz holds 1.14 electrons, and the two across it 0.93 each on average; Sn3's valence shell holds 1.43 s and 3.23 p electrons, of which the p orbital along the axis of Vzz holds 1.08 electrons, and the two across it 1.07 each on average. These counts move charge from anions to cations, so they compare only between sites with like neighbours, and to about 0.03 electron. In our tests such counts followed large changes of a gradient, but not always those of about 10%. In a few test crystals an s electron was worth about +3.6 mm/s of shift, and a p electron −0.4."]}, "run_times": {"this_property": ["r²SCAN single point with electric field gradients, 2 runs (10 atoms): 20 s (968 k-points) and 44 s (1,960 k-points) on 16 vCPUs (Intel Xeon).", "r²SCAN single point (10 atoms, 432 k-points): 77 s on 4 vCPUs (Intel Xeon).", "Together these used 22 vCPU-minutes."]}}